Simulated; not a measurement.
{"formula": "CaFeGe2O6", "space_group": "C2/c", "property": "magnetic ground state among collinear orders", "method": {"name": "r²SCAN+U (U = 2.5 eV on Fe)", "program": "dft", "known_error": "On oxides and halides with a U in our tests, it told rightly whether a magnet has a net moment or is an antiferromagnet in 158 of 184, missed measured ordered moments by 0.3 μB on average, and gave an order to 10 of 11 that really have none. Its competing phases and elements may have used any of our builds. Put on one zero, their energies agreed within 0.13 meV per atom in nine of ten, but about one magnetic run in fifty ended in another state."}, "notes": ["The moments are spins alone, and a site's is that within a sphere whose radius is about 0.4 of its atom's shortest bond.", "A label such as O1 counts that element's sites, in the structure's order.", "In our tests on oxides, the gap in r²SCAN with a U missed measured ones by 0.5 eV on average, and was about as often too wide as too narrow."], "caution": "Some of these results are doubtful; see the notes after them.", "structure": {"cell": {"a": 10.187, "b": 9.055, "c": 5.433, "beta": 103.82}, "sites": [["Ca", "4e", 0, 0.1948, 0.25], ["Fe", "4e", 0, 0.588, 0.25], ["Ge", "8f", 0.2139, 0.0985, 0.7713], ["O", "8f", 0.1116, 0.4053, 0.142], ["O", "8f", 0.1324, 0.2581, 0.6521], ["O", "8f", 0.1427, 0.0332, 0.0232]], "relaxed_in": "r²SCAN+U (U = 2.5 eV on Fe)", "starting_structure": "a calculated one from the Materials Project"}, "values": {"magnetic_order": "antiferromagnetic", "kind_of_order_is_decided_in_this_method": true, "net_moment_μB_per_formula_unit": 0.0, "site_moments_μB": {"Fe": [3.48, -3.48], "O1": [0.04, -0.04]}, "list_of_orders": [{"order": "the ground state's order (spins opposed in none of the Fe–Fe pairs at 3.15 Å, all at 5.94 Å and all at 6.82 Å)", "energy_meV_per_magnetic_atom": -2.6}, {"order": "spins opposed in none of the Fe–Fe pairs at 3.15 Å, half at 5.94 Å and half at 6.82 Å", "energy_meV_per_magnetic_atom": -1.3}, {"order": "parallel spins", "energy_meV_per_magnetic_atom": 0}, {"order": "spins opposed in half of the Fe–Fe pairs at 3.15 Å, all at 5.94 Å and half at 6.82 Å", "energy_meV_per_magnetic_atom": 1.4}, {"order": "spins opposed in all of the Fe–Fe pairs at 3.15 Å, all at 5.94 Å and none at 6.82 Å", "energy_meV_per_magnetic_atom": 4.9}]}, "ground_state": {"method": "r²SCAN+U", "program": "dft", "energy_above_hull_meV_per_atom": 6}, "notes_on_the_results": {"notes": ["By their coarse meshes of k-points, the list's energies can be several meV off.", "The crystal's relaxation began in space group P-1 with 20 atoms in the primitive cell, and ended within 0.03 Å of the higher symmetry of space group C2/c.", "Spins are parallel out to 5.43 Å, and opposed in all of the Fe–Fe pairs at 5.94 Å and in all at 6.82 Å. The spins form alternating (100) layers, 4.9 Å apart.", "This is the lowest state found from 11 collinear starts. The list's distances and energies, per Fe, are from rougher runs with fewer k-points, on the structure relaxed from parallel spins. With the two compared states relaxed and with the full k-points, this state lies 2.6 meV per Fe below parallel spins. The list leaves out further states, from +2.0 up.", "The electrons with a U may settle in several states, and this is the lowest that a search found in this cell."]}}